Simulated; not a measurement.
{"formula": "SrMnO3", "space_group": "P6_3/mmc", "property": "band gap and magnetic moments under pressure", "method": {"name": "r²SCAN+U (U = 1.7 eV on Mn), from cells of slightly less and more volume with the shape and atoms relaxed, at 0 K", "program": "dft", "known_error": "In our tests of r²SCAN on nine mostly stiff crystals without moments, the gap's dE/d ln V was on average 1.0 eV from the measured one and its dE/dP 7 meV per GPa, though a soft crystal's error per GPa can be many times that, and those tests say nothing of a magnet's slopes."}, "notes": ["The remaining notes are on the crystal's structure and ground state.", "In our tests on oxides, the gap in r²SCAN with a U missed measured ones by 0.5 eV on average, and was about as often too wide as too narrow.", "r²SCAN+U can choose the wrong magnetic order, or give one to a crystal that really has none."], "caution": "Some of these results are doubtful; see the notes after them.", "structure": {"cell": {"a": 5.427, "c": 13.398}, "sites": [["Sr", "2b", 0, 0, 0.25], ["Sr", "4f", "1/3", "2/3", 0.0886], ["Mn", "2a", 0, 0, 0], ["Mn", "4f", "1/3", "2/3", 0.6565], ["O", "6h", 0.5145, 0.029, 0.25], ["O", "12k", 0.1647, 0.3294, 0.5811]], "relaxed_in": "r²SCAN+U (U = 1.7 eV on Mn)", "starting_structure": "a calculated one from the Materials Project"}, "values": {"gap_slope_with_pressure_meV_per_GPa": 23.0, "gap_slope_with_log_volume_eV": -3.59, "least_direct_gap_slope_with_log_volume_eV": -3.59, "log_moment_slope_with_log_volume": 0.43, "hydrostatic_bulk_modulus_GPa": 156}, "measured": ["The measured bulk modulus is 143.7 GPa, at room temperature, by x-ray diffraction under pressure, on a polycrystal (Nielsen et al., Physical Review B, 2014).", "A bulk modulus that is fitted to volumes under pressure depends on how fast the fit lets it rise with pressure, and can be off by several per cent. At room temperature it also tends to lie below its value at 0 K.", "Measured: bulk modulus 143.7 GPa (6-layer polytype, powder, synchrotron XRD in diamond anvil cell)."], "ground_state": {"method": "r²SCAN+U", "program": "dft", "energy_above_hull_meV_per_atom": 7, "band_gap_eV": 1.86, "magnetic_order": "antiferromagnetic"}, "notes_on_the_results": {"notes": ["With 2% less and more volume (steps of 0.02 in ln V), and the shape and atoms relaxed, in the same magnetic order, the pressure changes by +3.28 and −2.97 GPa, which is a bulk modulus of 156 GPa. Each 1% of volume changes a by 0.34% and c by 0.32%.", "The r²SCAN+U gap changes by +72 meV when squeezed and by −72 meV when stretched, so dE/d ln V is −3.59 eV and dE/dP is 23.0 meV per GPa.", "The gap stays direct, so the least direct gap has nearly the same slope.", "The integral of the spin density's size, which is 0.63 μB per atom, changes by −0.84% when squeezed and by +0.87% when stretched, so d ln m/d ln V is 0.43.", "Its elastic constants didn't settle whether the structure is mechanically stable, and these results are for it with its symmetry kept.", "The remaining notes are on the crystal's structure and ground state.", "The crystal lies 7 meV per atom above another structure of this formula, one from the Materials Project in space group C222_1."]}, "run_times": {"this_property": ["r²SCAN+U relaxation in a fixed cell, 5 runs (30 atoms, 147 k-points, spin-polarised): from 27 s (2 steps) to 51 s (5 steps) on 16 vCPUs (AMD EPYC), summing to 3.1 min.", "r²SCAN+U single point with band energies, 3 runs (30 atoms, 147 k-points, bands at 37 k-points, spin-polarised): 24 to 28 s each on 16 vCPUs (AMD EPYC), summing to 79 s.", "Together these used 71 vCPU-minutes."]}}